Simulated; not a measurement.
{"formula": "In6MoO12", "space_group": "R-3", "property": "point defect", "of": {"defect": "Mo on In's site"}, "method": {"name": "HSE06 supercell at one k-point, with the atoms held where r²SCAN left them after a search in PBEsol, and corrected for its size", "program": "VASP 6.6.1, with our DFT code for the band gap and the permittivities, and pydefect 0.10.1 for the correction"}, "notes": ["Charges from +3 to −1 were calculated, in a supercell of 76 atoms whose images lie 9.5 Å apart. There, at one mean-value k-point, away from Γ, VASP relaxed 22 defect structures with PBEsol, and then, with r²SCAN, the best at each charge that the defect held. A relaxation stops, often at its first step in the second functional, once it is predicted to gain under 4 meV more in the first or 8 meV in the second, and that gain is counted. One that runs out of steps may have up to 50 meV left. The size correction (after Kumagai and Oba) uses a static permittivity of 21 to 99 by axis.", "VASP then ran HSE06 on four of the defect's structures and on the perfect cell, with the atoms held. Those are the states that were stable in r²SCAN or might become so, with any other spin that lay lowest in PBEsol but that neither of the two could hold, and the hybrid hasn't tested any other charge. The valence-band top is the perfect cell's highest level, moved by r²SCAN's step from its k-point to the true top, and the gap of 3.7 eV is HSE06's by our DFT code.", "Where Mo has a partly filled d or f shell, its levels are less sure, since its structures and spins come from semilocal functionals, and a hybrid too can misplace such a shell.", "Each charge's spin was chosen at a k-point that splits degenerate levels, and in PBEsol unless another came close there, so a higher one may be the true one. Only the nearest neighbours are listed, so longer bonds may be left out.", "In such a compound of Mo, HSE06's gap may be too wide as well as too narrow, and the levels' depths err with it.", "The remaining notes are on the crystal's structure and ground state.", "The gap in r²SCAN is typically 20 to 30% too narrow, by our tests."], "caution": "Some of these results are doubtful; see the notes after them.", "structure": {"cell": {"a": 9.508, "c": 8.951}, "sites": [["In", "18f", 0.0336, 0.2497, 0.6445], ["Mo", "3a", 0, 0, 0], ["O", "18f", 0.0172, 0.1768, 0.8814], ["O", "18f", 0.0195, 0.2187, 0.3946]], "relaxed_in": "r²SCAN", "starting_structure": "a calculated one from the Alexandria database"}, "values": {"host_band_gap_eV": 3.67, "stable_charges": [3, 2, 0], "further_charges_may_be_stable": true, "transition_levels": [{"charges": "+3/+2", "above_valence_band_eV": 2.64, "below_conduction_band_eV": 1.03}, {"charges": "+2/0", "above_valence_band_eV": 3.07, "below_conduction_band_eV": 0.6}]}, "ground_state": {"method": "r²SCAN", "program": "our DFT code", "energy_above_hull_meV_per_atom": 32, "magnetic_order": "none"}, "notes_on_the_results": {"notes": ["As the Fermi level rises through the gap, the defect's charge goes from +3 to +2, then 0. (+3/+2) lies 2.64 eV above the valence-band top and 1.03 eV below the conduction-band bottom. (+2/0) lies 3.07 eV above the valence-band top and 0.60 eV below the conduction-band bottom. It takes more than one electron at once, but there the charge +1 lies 0.05 eV higher, so near that a negative U isn't shown. No negative state was found to be stable in the gap.", "Counting from the valence-band top, the study from r²SCAN's energies, in the same gap, has (+3/+2) at 2.80 eV; (+2/+1) at 3.21 eV; (+1/0) at 3.21 eV.", "At a charge of +3, it has 6 O at 1.83 to 2.19 Å, where In had 6 O at 2.07 to 2.29 Å. At a charge of +2, with one unpaired electron and 86% of the atoms' spin on one Mo, it has 6 O at 1.90 to 2.21 Å, where In had 6 O at 2.07 to 2.29 Å. At a charge of 0, with three unpaired electrons and 87% of the atoms' spin on two Mo, it has 7 O at 2.01 to 2.30 Å, where In had 6 O at 2.07 to 2.29 Å.", "At a charge of +3, HSE06 leaves a force of 1.2 eV/Å, net of any in the perfect cell, on an atom, so that state might gain up to some tenths of an eV by relaxing."], "on_the_method": {"known_error": "This sort of defect wasn't checked systematically, but donors' levels deeper than 0.1 eV were 0.3 eV from measured ones on average, and anion vacancies' 0.5 eV."}}, "run_times": {"this_property": ["Our DFT code, r²SCAN single point (19 atoms, 54 k-points): 9 s on 4 vCPUs (Intel Xeon 6975P-C).", "Our DFT code, HSE06 single point with band energies (19 atoms, 54 k-points, bands at 3 k-points): 57 s on 16 vCPUs (AMD EPYC).", "Our DFT code, r²SCAN single point with band energies (19 atoms, 100 k-points, bands at 4 k-points): 5 s on 16 vCPUs (Intel Xeon).", "Our DFT code, r²SCAN DFPT Γ-point phonons, permittivity and Born charges with their ground state (19 atoms, 81 k-points, further k-points of its own for the field's response): 62 s on 16 vCPUs (AMD EPYC).", "Our DFT code, r²SCAN DFPT Γ-point phonons with their ground state (19 atoms, 275 k-points): 84 s on 16 vCPUs (AMD EPYC).", "pydefect, finite-size charge corrections, 24 runs: 2 to 5 s each on 4 vCPUs, summing to 55 s.", "Its runs, timed or not, include those on the perfect crystal, and the semilocal search for the defect's structures."]}}